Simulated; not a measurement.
{"formula": "YNiSi3", "space_group": "Cmmm", "property": "sound speeds, the Debye temperature, and rough estimates of the thermal conductivity", "method": {"name": "Christoffel's equation for sound, starting from the crystal as relaxed in PBE+D3", "program": "dft", "run_in": "PBE+D3", "by_quantity": ["Debye temperature, longitudinal speed of sound, transverse speed of sound: PBE+D3, from the elastic constants"], "in_general": "The elastic constants, from strained cells in the ground state's own method, give the speeds and the Debye temperature. Cahill's model gives the conductivity of a glass, and Slack's formula a rough one for the crystal, with no scattering calculated and the anharmonicity guessed from Poisson's ratio. In our test on 51 measured crystals, with r²SCAN's elastic constants, Slack's was typically off by a factor of 2.6, either way. The ground state's own program gives the stresses. Our own scripts fit the elastic constants to them, and apply the published formulas."}, "caution": "Some of these results are doubtful; see the notes after them.", "structure": {"cell": {"a": 3.89, "b": 20.874, "c": 3.907}, "sites": [["Y", "4i", 0, 0.1691, 0], ["Ni", "4j", 0, 0.3896, 0.5], ["Si", "4i", 0, 0.4441, 0], ["Si", "4j", 0, 0.0559, 0.5], ["Si", "4j", 0, 0.2821, 0.5]], "relaxed_in": "PBE+D3", "starting_structure": "a calculated one from the Materials Project"}, "values": {"longitudinal_sound_speed_of_a_polycrystal_in_km/s": 7.24, "shear_sound_speed_of_a_polycrystal_in_km/s": 4.37, "Debye_mean_of_the_sound_speeds_in_km/s": 4.82, "highest_sound_speed_in_any_direction_in_km/s": 8.11, "lowest_sound_speed_in_any_direction_in_km/s": 4.22, "acoustic_impedance_of_a_polycrystal_in_MRayl": 35.1, "Debye_temperature_from_the_elastic_constants_in_K": 571, "least_lattice_thermal_conductivity_at_300_K_by_Cahill's_model_in_W/(m_K)": 1.15, "lattice_thermal_conductivity_at_300_K_by_Slack's_formula_in_W/(m_K)": null}, "notes_on_the_results": {"notes": ["Sound, from the elastic constants by the DFT code's PBE+D3: in a polycrystal 7.24 km/s lengthwise and 4.37 in shear, from a bulk modulus of 131 GPa, a shear modulus of 92.7 GPa and a density of 4.85 g/cm³. Its acoustic impedance is 35.1 MRayl.", "The three waves' speeds in km/s are 7.17, 4.46 and 4.22 along a; 8.11, 4.46 and 4.25 along b; 6.72, 4.25 and 4.22 along c. Over all directions they range from 4.22 to 8.11.", "Debye temperature: 571 K, from a mean speed of 4.82 km/s, which is over the single crystal's directions and weights the slowest waves most.", "Cahill's model gives 1.15 W/(m K) at 300 K for the conductivity that its lattice would have as a glass, which is roughly the least that it could have.", "In PBE+D3 it is a metal, whose electrons carry and scatter heat, so Slack's estimate is left out.", "A strain moves atoms by up to 0.08 Å, so a constant may depend on the strain's size."]}, "run_times": {"this_calculation": ["PBE+D3 relaxation in a fixed cell for the elastic constants, 7 runs (10 atoms, 17×17×17 k-mesh): from 1.8 min (5 steps) to 3.1 min (6 steps) on 16 vCPUs, summing to 17 min.", "PBE+D3 single point for the elastic constants (10 atoms, 17×17×17 k-mesh): 19 s on 16 vCPUs (AMD EPYC).", "Together these used 4.6 vCPU-hours."]}}